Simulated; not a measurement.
{"formula": "ScGa7N8", "space_group": "Cm", "property": "point defect", "of": {"defect": "N vacancy", "site": ["N", "2a", 0.7623, 0, 0.6538]}, "method": {"name": "HSE06 supercell at one k-point, with the atoms relaxed from where r²SCAN left them after a search in PBEsol, and corrected for its size, with r²SCAN's changes of energy in a larger supercell of 128 atoms", "program": "VASP 6.6.1, with our DFT code for the band gap and the permittivities, and pydefect 0.10.1 for the correction", "known_error": "Seven anion vacancies' levels were 0.5 eV from measured ones on average; those tests had no larger supercell and no relaxation in the hybrid."}, "notes": ["An element's sites are numbered in the order in which the structure lists them.", "The remaining notes are on the crystal's structure and ground state.", "The gap in r²SCAN is typically 20 to 30% too narrow, by our tests."], "caution": "Some of these results are doubtful; see the notes after them.", "values": {"host_band_gap_eV": 3.38, "stable_charges": [3, 2, 1, 0], "further_charges_may_be_stable": true, "transition_levels": [{"charges": "+3/+2", "above_valence_band_eV": 0.5, "below_conduction_band_eV": 2.89}, {"charges": "+2/+1", "above_valence_band_eV": 0.75, "below_conduction_band_eV": 2.64}, {"charges": "+1/0", "above_valence_band_eV": 2.97, "below_conduction_band_eV": 0.41}], "capture_of_a_carrier": {"charge_before": 2, "captures": "electron", "zero_phonon_line_eV": 2.64, "relaxation_energy_eV": 0.85, "mean_phonon_energy_meV": 43, "huang_rhys_factor": 19.9, "classical_barrier_to_nonradiative_capture_eV": 0.94, "emission_peak_if_radiative_eV": 1.78, "emission_width_at_300_K_eV": 0.55}}, "structure": {"cell": {"a": 10.434, "b": 6.445, "c": 7.64, "beta": 133}, "sites": [["Sc", "2a", 0, 0, 0], ["Ga", "2a", 0.0884, 0, 0.6671], ["Ga", "2a", 0.504, 0, 0.0043], ["Ga", "2a", 0.5812, 0, 0.6645], ["Ga", "4b", 0.2518, 0.2526, 0.5012], ["Ga", "4b", 0.338, 0.248, 0.1709], ["N", "2a", 0.1984, 0, 0.9997], ["N", "2a", 0.2771, 0, 0.6679], ["N", "2a", 0.6937, 0, 0.0023], ["N", "2a", 0.7623, 0, 0.6538], ["N", "4b", 0.027, 0.2599, 0.1763], ["N", "4b", 0.4406, 0.2518, 0.5021]], "relaxed_in": "r²SCAN", "starting_structure": "an ordered model of a disordered alloy, made by putting other elements into a structure from the Materials Project or the Crystallography Open Database and relaxing it with the learned potential PET-OMat"}, "ground_state": {"method": "r²SCAN", "program": "our DFT code", "energy_above_hull_meV_per_atom": 71, "magnetic_order": "none"}, "notes_on_the_results": {"notes": ["Charges from +3 to −3 were calculated, in a supercell of 64 atoms whose images lie 10.0 Å apart. There, at one mean-value k-point, away from Γ, VASP relaxed 51 defect structures with PBEsol, and then, with r²SCAN, the best at each charge that the defect held. A relaxation stops, often at its first step in the second functional, once it is predicted to gain under 4 meV more in the first or 8 meV in the second, and that gain is counted. One that runs out of steps may have up to 50 meV left. The size correction (after Kumagai and Oba) uses a static permittivity of 10.1 to 11.2 by axis. Each of three sites of N had its own search through the charges. The numbers here are for the site N4, on which the defect costs least in r²SCAN, to within 0.1 eV, in mid-gap. Of the six sites that N has, only three were calculated.", "VASP then relaxed the perfect cell and seven of the defect's structures in HSE06, on the same lattice. The perfect cell's atoms moved by up to 0.01 Å, which gained 0.00 eV, and the defect's structures were given the same moves beforehand. The valence-band top is the perfect cell's highest level, moved by r²SCAN's step from its k-point to the true top, and the gap of 3.4 eV is HSE06's by our DFT code.", "With r²SCAN, VASP also relaxed the states that are stable or nearly so in a larger supercell, of 128 atoms whose images lie 12.3 Å apart, and corrected them likewise. That changed their energies by +0.20 eV at +3, +0.22 eV at +2, +0.22 eV at +1, +0.23 eV at 0, +0.23 eV at −1 and +0.11 eV at −2. HSE06 wasn't run in that cell, and its energies at those charges are given the same changes.", "As the Fermi level rises through the gap, the defect's charge seems to go from +3 to +2, then +1, then 0. (+3/+2) lies 0.50 eV above the valence-band top and 2.89 eV below the conduction-band bottom. (+2/+1) lies 0.75 eV above the valence-band top and 2.64 eV below the conduction-band bottom. (+1/0) lies 2.97 eV above the valence-band top and 0.41 eV below the conduction-band bottom. No negative state was found to be stable in the gap (though the crossing (0/−1) lies only 0.02 eV inside the conduction band).", "Counting from the valence-band top, the study from r²SCAN's energies, in the same gap, has (+3/+2) at 0.42 eV; (+2/+1) at 0.71 eV; (+1/0) at 2.82 eV; (0/−1) at 3.33 eV.", "At a charge of +3, its 3 nearest Ga (at first 1.94 Å away) move about 0.45 Å outwards, and its nearest Sc (at first 2.05 Å away) moves about 0.05 Å inwards. At a charge of +2, with one unpaired electron and 43% of the atoms' spin on one Sc and two Ga, its 3 nearest Ga (at first 1.94 Å away) move about 0.25 Å outwards, and its nearest Sc (at first 2.05 Å away) moves about 0.1 Å inwards. At a charge of +1, its 3 nearest Ga (at first 1.94 Å away) move by under 0.05 Å on average, and its nearest Sc (at first 2.05 Å away) moves about 0.1 Å inwards. At a charge of 0, with one unpaired electron and 49% of the atoms' spin on one Ga and one Sc, its 3 nearest Ga (at first 1.94 Å away) move about 0.05 Å inwards, and its nearest Sc (at first 2.05 Å away) moves about 0.15 Å inwards.", "The defect's own relaxation in HSE06 gained 0.02 eV at +3, 0.02 eV at +2, 0.01 eV at +1, 0.01 eV at 0, 0.01 eV at −1, 0.01 eV at −2 and 0.01 eV at −3.", "At a charge of +2 the defect can capture an electron from the conduction-band bottom, which frees 2.64 eV. The atoms then move, by 3.4 amu^½ Å in mass-weighted distance, and give 0.85 eV to phonons, so the emission peaks at 1.78 eV. Of that relaxation, 0.15 eV is the correction for the cell's size, mostly for the ions' polarisation beyond it. The motion and its forces are only those within the cell. By the forces that set off that motion, the phonons' mean energy is 43 meV, and so the Huang–Rhys factor is 20. That makes the band 0.45 eV wide at half its height in the cold, and 0.55 eV at 300 K. The two states' parabolas cross 0.94 eV up, which is the classical barrier to capture without light. Any error in HSE06's gap passes into these energies. Stiff modes rule the phonons' mean energy, so the Huang–Rhys factor is a lower bound. In our one test, HSE06 put the emission of C in GaN 0.6 eV too low.", "The levels on the other sites are only for information, and are from r²SCAN's energies in the first supercell, counted from HSE06's valence-band top. On N3 it costs 0.27 eV more in mid-gap, and has (+3/+2) at 0.97 eV; (+2/+1) at 0.98 eV; (+1/0) at 3.10 eV; (0/−1) at 3.25 eV. On N5 it costs 0.12 eV more in mid-gap, and has (+3/+2) at 0.43 eV; (+2/+1) at 0.69 eV; (+1/0) at 2.69 eV; (0/−1) at 3.20 eV. Another site is within 0.1 eV of the cheapest somewhere in the gap, and its donor and deepest levels may differ from the reported site's by over 0.25 eV, so the real crystal may have both sites' levels.", "The study in r²SCAN has these doubts, which the hybrid hasn't tested. A separate search, for the crystal's doping limits, found this defect lower in the first supercell, with a formation energy at the valence-band top of −2.29 eV at a charge of +3, though perhaps on another site. So a stable charge or a level may be missing or wrong here.", "HSE06 often makes so wide a gap too narrow, by a few tenths of an eV or, in the widest, by over 2 eV, so levels may lie further from one edge or both than is given, and one just inside the true gap may be missed."]}, "run_times": {"this_property": ["Our DFT code, r²SCAN single point (16 atoms, 45 k-points): 11 s on 4 vCPUs (Intel Xeon 6975P-C).", "Our DFT code, HSE06 single point with band energies (16 atoms, 45 k-points, bands at 5 k-points): 92 s on 16 vCPUs (AMD EPYC).", "Our DFT code, r²SCAN single point with band energies (16 atoms, 100 k-points, bands at 4 k-points): 21 s on 4 vCPUs (AMD EPYC).", "Our DFT code, r²SCAN DFPT Γ-point phonons, permittivity and Born charges with their ground state (16 atoms, 96 k-points, further k-points of its own for the field's response): 2.6 min on 4 vCPUs (AMD EPYC 9R45).", "pydefect, finite-size charge corrections, 74 runs: 2 to 4 s each on 4 vCPUs, summing to 3.0 min.", "Its runs, timed or not, include those on the perfect crystal, and the semilocal search for the defect's structures."]}}